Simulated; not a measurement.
{"series": "Groups on a site of S, in monolayer MoSSe", "what_changes": "what is put in", "about": "These values are gathered from the members' own records, and the series may have further members that aren't given here. A pair of members is compared in the methods that have both. The methods disagree on it if two put it in opposite orders, each by more than any stated margin, and it's otherwise too close to tell if one is within that margin. Signs are counted likewise. A percentage is null where the mean size is within the margin. Agreement between methods doesn't show that they're right.", "quantities": [{"quantity": "the neutral defect's formation energy, with every element from its own phase, in eV", "methods_and_checks": ["Plane-wave DFT, of single defects or pairs in free-standing monolayers, in cells of 72 to 252 sites at Γ, with no spin–orbit coupling. Each charge's lowest shape and spin was searched for, and charged cells are corrected to a lone defect. HSE06, r²SCAN+rVV10 and rev-vdW-DF2 are relaxed on their own lattices. The screened hybrid, whose exact exchange follows the sheet's screening, is a single point on HSE06's structure. X_Y is X on a site of Y, v a vacancy, ad an adatom and i an interstitial. The levels missed their lab check, by about 15% of the gap against 12 that were measured on substrates, and ordered those no better than chance. HSE06's type of doping was right in 24 of 26 cases. No formation energy was checked against a measurement."], "members": [{"member": "CH_S", "HSE06": 3.01, "r²SCAN+rVV10": 2.91, "rev-vdW-DF2": 2.84}, {"member": "NH_S", "HSE06": 0.47, "r²SCAN+rVV10": 0.27, "rev-vdW-DF2": 0.31}, {"member": "OH_S", "note": "In rev-vdW-DF2 a carrier spreads over the cell, unlike in HSE06.", "HSE06": -0.15, "r²SCAN+rVV10": -0.4, "rev-vdW-DF2": -0.27}, {"member": "O₂_S", "HSE06": -1.12, "r²SCAN+rVV10": -1.68, "rev-vdW-DF2": -1.73}], "agreement": {"margin": 0.1, "all methods": {"on_each_member's_sign": {"agree": 4, "disagree": 0}, "on_each_pair's_order": {"agree": 6, "disagree": 0}}, "r²SCAN+rVV10 against HSE06": {"on_each_member's_sign": {"agree": 4, "disagree": 0}, "on_each_pair's_order": {"agree": 6, "disagree": 0}, "mean_difference": -0.277, "mean_absolute_difference_as_percent_of_the_mean_size": 23.4, "mean_absolute_difference_in_changes_between_members_as_percent_of_their_mean_size": 11.0}, "rev-vdW-DF2 against HSE06": {"on_each_member's_sign": {"agree": 4, "disagree": 0}, "on_each_pair's_order": {"agree": 6, "disagree": 0}, "mean_difference": -0.265, "mean_absolute_difference_as_percent_of_the_mean_size": 22.3, "mean_absolute_difference_in_changes_between_members_as_percent_of_their_mean_size": 11.4}}}, {"quantity": "the (+1/0) level, in eV above the middle of each method's own gap", "methods_and_checks": ["Plane-wave DFT, of single defects or pairs in free-standing monolayers, in cells of 72 to 252 sites at Γ, with no spin–orbit coupling. Each charge's lowest shape and spin was searched for, and charged cells are corrected to a lone defect. HSE06, r²SCAN+rVV10 and rev-vdW-DF2 are relaxed on their own lattices. The screened hybrid, whose exact exchange follows the sheet's screening, is a single point on HSE06's structure. X_Y is X on a site of Y, v a vacancy, ad an adatom and i an interstitial. The levels missed their lab check, by about 15% of the gap against 12 that were measured on substrates, and ordered those no better than chance. HSE06's type of doping was right in 24 of 26 cases. No formation energy was checked against a measurement."], "members": [{"member": "CH_S", "note": "HSE06's gap is 2.10 eV.", "HSE06": -1.28, "screened hybrid": -1.24, "rev-vdW-DF2": -1.07}, {"member": "NH_S", "note": "No such level was found in or near the gap."}, {"member": "OH_S", "note": "HSE06's gap is 2.10 eV. In rev-vdW-DF2 a carrier spreads over the cell, unlike in HSE06.", "HSE06": 0.35, "screened hybrid": 0.4, "r²SCAN+rVV10": 0.35, "rev-vdW-DF2": 0.36}, {"member": "O₂_S", "note": "HSE06's gap is 2.10 eV. The defect overlaps its images, so this value depends on the cell's size.", "HSE06": -1.31, "screened hybrid": -1.25}], "agreement": {"margin": 0.1, "all methods": {"on_each_member's_sign": {"agree": 3, "disagree": 0}, "on_each_pair's_order": {"agree": 2, "disagree": 0, "too_close_to_tell": 1}}, "screened hybrid against HSE06": {"on_each_member's_sign": {"agree": 3, "disagree": 0}, "on_each_pair's_order": {"agree": 2, "disagree": 0, "too_close_to_tell": 1}, "mean_difference": 0.05, "mean_absolute_difference_as_percent_of_the_mean_size": 5.1, "mean_absolute_difference_in_changes_between_members_as_percent_of_their_mean_size": 1.2}, "rev-vdW-DF2 against HSE06": {"on_each_member's_sign": {"agree": 2, "disagree": 0}, "on_each_pair's_order": {"agree": 1, "disagree": 0}, "mean_difference": 0.11, "mean_absolute_difference_as_percent_of_the_mean_size": 13.5, "mean_absolute_difference_in_changes_between_members_as_percent_of_their_mean_size": 12.3}}}, {"quantity": "the (0/-1) level, in eV above the middle of each method's own gap", "methods_and_checks": ["Plane-wave DFT, of single defects or pairs in free-standing monolayers, in cells of 72 to 252 sites at Γ, with no spin–orbit coupling. Each charge's lowest shape and spin was searched for, and charged cells are corrected to a lone defect. HSE06, r²SCAN+rVV10 and rev-vdW-DF2 are relaxed on their own lattices. The screened hybrid, whose exact exchange follows the sheet's screening, is a single point on HSE06's structure. X_Y is X on a site of Y, v a vacancy, ad an adatom and i an interstitial. The levels missed their lab check, by about 15% of the gap against 12 that were measured on substrates, and ordered those no better than chance. HSE06's type of doping was right in 24 of 26 cases. No formation energy was checked against a measurement."], "members": [{"member": "CH_S", "note": "HSE06's gap is 2.10 eV.", "HSE06": -0.46, "screened hybrid": -0.41, "r²SCAN+rVV10": -0.37, "rev-vdW-DF2": -0.35}, {"member": "NH_S", "note": "No such level was found in or near the gap."}, {"member": "OH_S", "note": "HSE06's gap is 2.10 eV. The defect overlaps its images, so this value depends on the cell's size. In r²SCAN+rVV10 it moves by +0.15 eV from Γ to the zone's boundary.", "HSE06": 1.13, "screened hybrid": 1.16, "r²SCAN+rVV10": 1.02}, {"member": "O₂_S", "note": "No such level was found in or near the gap."}], "agreement": {"margin": 0.1, "all methods": {"on_each_member's_sign": {"agree": 2, "disagree": 0}, "on_each_pair's_order": {"agree": 1, "disagree": 0}}, "screened hybrid against HSE06": {"on_each_member's_sign": {"agree": 2, "disagree": 0}, "on_each_pair's_order": {"agree": 1, "disagree": 0}, "mean_difference": 0.04, "mean_absolute_difference_as_percent_of_the_mean_size": 5.0, "mean_absolute_difference_in_changes_between_members_as_percent_of_their_mean_size": 1.3}, "r²SCAN+rVV10 against HSE06": {"on_each_member's_sign": {"agree": 2, "disagree": 0}, "on_each_pair's_order": {"agree": 1, "disagree": 0}, "mean_difference": -0.01, "mean_absolute_difference_as_percent_of_the_mean_size": 12.6, "mean_absolute_difference_in_changes_between_members_as_percent_of_their_mean_size": 12.6}}}]}